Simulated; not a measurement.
{"formula": "Li2AgAlF6", "space_group": "R3", "property": "band gap", "method": {"name": "HSE06, without phonons or spin–orbit coupling, but for the values that name the coupling", "program": "dft"}, "notes": ["Coordinates of k are in the reciprocal axes of the conventional cell."], "structure": {"cell": {"a": 5.186, "c": 14.181}, "sites": [["Li", "3a", 0, 0, 0], ["Li", "3a", 0, 0, 0.4854], ["Ag", "3a", 0, 0, 0.2135], ["Al", "3a", 0, 0, 0.6941], ["F", "9b", 0.032, 0.6056, 0.281], ["F", "9b", 0.0513, 0.3591, 0.4279]], "relaxed_in": "r²SCAN", "starting_structure": "a calculated one from the Alexandria database"}, "values": {"band_gap_eV": 5.38, "gap_type": "indirect", "valence_top_at": "zone-boundary point k = (0.5, 0, 0.5)", "conduction_bottom_at": "Γ", "least_direct_gap_eV": 5.46, "least_direct_gap_at": "Γ", "band_gap_with_spin_orbit_eV": 5.3}, "ground_state": {"method": "r²SCAN", "program": "dft", "energy_above_hull_meV_per_atom": 46, "band_gap_eV": 3.81, "magnetic_order": "none"}, "notes_on_the_results": {"notes": ["The gap with spin–orbit coupling is HSE06's, less the 0.08 eV that the coupling takes from the gap in r²SCAN on this structure."], "on_the_method": {"known_error": "In our tests on ten ionic halides to which it gave 4 to 6 eV, HSE06 was 1.1 to 2.6 eV narrower than the measured band gap."}}, "run_times": {"this_property": ["HSE06 single point (10 atoms, 4×4×4 k-mesh): 11 s on 16 vCPUs (Intel Xeon).", "r²SCAN+SOC single point with band energies (10 atoms, 98 k-points, with a search for the band edges over many further k-points): 17 s on 16 vCPUs (Intel Xeon).", "Together these used 7.5 vCPU-minutes.", "Of these, the runs added for a study of the band edges with spin–orbit coupling (methods run: r²SCAN+SOC) used 4.5 vCPU-minutes.", "A calculation may also rest on runs that weren't added for it."]}}